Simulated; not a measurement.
{"formula": "Hf2Nb2C3", "space_group": "C2/m", "property": "orbital make-up of the electronic states", "method": {"name": "r²SCAN, with Löwdin's projections of the states", "program": "our DFT code", "known_error": "In our tests on 61 crystals, our DFT code and VASP agreed within 0.05 eV on a centre and 1 point on a share nine times in ten, but another choice of orbitals often changes a share by 10 to 60% of itself, and typically moves a centre by 0.1 eV, or by 0.3 for an early metal's d and 0.7 for a metal's p."}, "notes": ["Our DFT code projects the states on free atoms' orbitals, made orthogonal by Löwdin's method, and our own script averages over energy, so counts and shares are approximate.", "A shell's centre is the mean energy of the middle 80% of its filled states, over all its element's atoms, and its marks are the means around their 10% and 90% points. Its count includes its share of the bonds, so a formally empty shell has one too.", "Energies are from the Fermi level, and states are counted down to −17 eV. A shell may have gaps between its marks, so its centre is a mean and needn't be a level. Weight in a distant band can pull a mark far out, and the centre too.", "Densities of states are of both spins, and are converged to about 5%, except beside narrow peaks and in dips. Those at the Fermi level are averaged over about 0.1 eV, so beside a steep edge they take in its tail.", "The rest of the states lies in shells that aren't named, such as most elements' outer s, or in no orbital, as between the atoms. Most metals' empty p shells aren't projected on, so their neighbours' counts and shares take in part of that weight.", "These states are calculated without spin–orbit coupling, which would split Hf 5d."], "structure": {"cell": {"a": 10.813, "b": 3.239, "c": 5.512, "beta": 103.17}, "sites": [["Hf", "4i", 0.379, 0, 0.1329], ["Nb", "4i", 0.1386, 0, 0.3578], ["C", "2a", 0, 0, 0], ["C", "4i", 0.2502, 0, 0.749]], "relaxed_in": "r²SCAN", "starting_structure": "a calculated one from the Alexandria database"}, "values": {"filled_shells": {"Hf 5d": {"electrons_per_atom": 2.9, "centre_eV": null, "lower_mark_eV": null, "upper_mark_eV": -0.9}, "Nb 4d": {"electrons_per_atom": 4.0, "centre_eV": -3.18, "lower_mark_eV": null, "upper_mark_eV": -0.7}, "C 2p": {"electrons_per_atom": 3.3, "centre_eV": -3.87, "lower_mark_eV": -5.7, "upper_mark_eV": -2.2}}, "states_at_the_fermi_level_per_eV_per_atom": 0.3, "mean_states_per_eV_per_atom_in_ranges_from_the_fermi_level": {"−1.5 to 0 eV": 0.36, "−0.3 to 0 eV": 0.27, "0 to 0.3 eV": 0.32, "0 to 1.5 eV": 0.35}, "shares_at_the_fermi_level_percent": {"Nb 4d": 60, "Hf 5d": 24, "C 2p": 12, "the rest": 5}, "states_at_the_fermi_level_per_eV_per_atom_of_its_element": {"Hf 5d": 0.25, "Nb 4d": 0.63, "C 2p": 0.085}}, "ground_state": {"method": "r²SCAN", "program": "our DFT code", "energy_above_hull_meV_per_atom": 20, "magnetic_order": "none"}, "notes_on_the_results": {"notes": ["Part of Hf 5d lies far down, among the s bands, which pull its lower mark down to −9.7 eV, and can pull its centre too, which comes out at −3.56 eV, so neither is given as a value.", "Part of Nb 4d lies far down, among the s bands, which pull its lower mark down to −8.2 eV, so that isn't given as a value.", "Within 1.5 eV of the Fermi level the density of states, per eV and atom and averaged over about 0.1 eV, is highest (0.58) at the lower end of that range. Within 1.5 eV of the Fermi level it is lowest (0.23) at −0.25 eV."]}, "run_times": {"this_property": ["Our DFT code, r²SCAN single point with density of states (7 atoms, 847 k-points, 5,292-point k-mesh for the density of states): 34 s on 16 vCPUs (AMD EPYC)."]}}